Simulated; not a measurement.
{"formula": "AlP", "space_group": "P4_2/mnm", "property": "refractive index and optical absorption", "method": {"name": "r²SCAN by independent particles, moved to HSE06's gap, without excitons, local fields, phonons or spin–orbit coupling", "program": "dft", "known_error": "In our tests on 54 crystals with direct gaps over 1.2 eV, it missed the refractive index measured below the gap by 3% on average, while Abbe numbers were about a quarter too high, and absorption near the edge was often only half the measured."}, "notes": ["The onsets share the error of HSE06's gap. In our tests on 150 semiconductors to which it gave 1 to 4 eV, HSE06 missed the measured gap by 0.3 eV on average, and was up to about 1 eV too narrow in ionic ones.", "Coordinates of k are in the reciprocal axes of the conventional cell.", "The remaining notes are on the crystal's structure and ground state.", "The gap in r²SCAN is typically 20 to 30% too narrow, by our tests."], "values": {"refractive_index_at_long_wavelengths": 2.66, "electronic_permittivity": 7.06, "refractive_index_at_589_nm": 2.84, "refractive_index_at_589_nm_by_polarisation": {"across c": 2.86, "along c": 2.8}, "birefringence_at_long_wavelengths": 0.042, "birefringence_at_589_nm": 0.065, "abbe_number": null, "onset_of_direct_absorption_at_1_per_μm_eV": 3.56, "onset_above_band_gap_eV": 1.04, "onset_of_direct_absorption_at_10_per_μm_eV": 3.92, "direct_absorption_at_589_nm_per_μm": 0, "efficiency_of_an_ideal_solar_cell_0.5_μm_thick_by_direct_absorption_percent": 1.3}, "measured": ["Measured on AlP (cubic, F-43m): electronic permittivity 7.4.", "Measured on AlP (zincblende, F-43m): electronic permittivity 7.6 (300 K).", "Measured on AlP (cubic, F-43m): electronic permittivity 7.6.", "Measured on AlP (zincblende, F-43m): refractive index 3 (at 500 nm).", "Measured on AlP (zincblende, F-43m): refractive index 3 (298 K).", "Measured on AlP (F-43m): refractive index 3.03 (near the band gap wavelength).", "Measured on AlP (zincblende, F-43m): refractive index 3 (300 K).", "Measured on AlP (F-43m): refractive index 3.03 (near band-gap wavelength)."], "structure": {"cell": {"a": 6.643, "c": 3.898}, "sites": [["Al", "4f", 0.1721, 0.1721, 0], ["P", "4g", 0.1872, 0.8128, 0]], "relaxed_in": "r²SCAN", "starting_structure": "a calculated one from the Alexandria database"}, "ground_state": {"method": "r²SCAN", "program": "dft", "energy_above_hull_meV_per_atom": 72, "magnetic_order": "none"}, "notes_on_the_results": {"notes": ["Every transition is moved up by 0.37 eV, which makes the least direct gap 2.58 eV, as in HSE06. The band gap in HSE06 is 2.51 eV, and without phonons nothing is absorbed between the two.", "The transition across r²SCAN's least direct gap, at a point near k = (0.04, 0.04, 0), is forbidden or nearly so: its Kane energy 2|p|²/m is under 0.01 eV. The first transition at that point whose mean Kane energy is 1 eV or more lies 1.31 eV higher.", "Direct absorption that is under 1 per μm, but can still matter in a thick piece, begins at the least direct gap of 2.58 eV.", "Some polarisation reaches 1 per μm at 3.40 eV, and at 3.73 eV all of them do, a spread of 0.33 eV. By axis, it is first reached at 3.40 eV across c and 3.73 eV along c.", "Up to 10 eV, the mean ε₂, smoothed, has a peak of 21 at 5.2 eV.", "The mean index rises by 0.1505 from 656 to 486 nm, for an Abbe number of 12.2, which doesn't count, since the crystal absorbs at or near those wavelengths.", "Sunlight (AM1.5G) offers 6.0 mA/cm² above the band gap of 2.51 eV, of which a film 500 nm thick on a mirror, with no reflection at its front, absorbs 0.6 by direct transitions. With only the radiative loss of a perfect absorber with that gap, a film's efficiency would be 1.3%.", "The remaining notes are on the crystal's structure and ground state.", "The crystal lies 72 meV per atom above another structure of this formula, a measured one (COD 9008831) in space group F-43m."]}, "run_times": {"this_property": ["HSE06 single point with band energies (8 atoms, 54 k-points, bands at 3 k-points): 7 s on 16 vCPUs (AMD EPYC).", "r²SCAN single point with independent-particle optics, 2 runs (8 atoms, 90 k-points): 4 s (1 k-point for the optics, 14 empty bands) and 22 s (34 empty bands) on 4 vCPUs (AMD EPYC).", "Together these used 3.6 vCPU-minutes."]}}